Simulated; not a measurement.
{"formula": "Na2SrP4O12", "space_group": "P4/nbm", "property": "relaxed structure and formation energy", "method": {"name": "r²SCAN", "program": "dft", "known_error": "On oxides and halides in our tests, it missed measured formation enthalpies by 0.07 eV per atom and volumes by 1% on average. Its competing phases and elements may have used one too. Put on one zero, their energies agreed within 0.13 meV per atom in nine of ten, but about one magnetic run in fifty ended in another state."}, "notes": ["A learned potential took the relaxation's first steps, and DFT finished it. No distortion of lower symmetry was looked for, except any that an order of spins or orbitals brings, so the crystal may be unstable against one.", "The hull is built from a list of measured and predicted phases of these elements, in the same method. Most of those were relaxed by a learned potential and then loosely by DFT, which in a few left the potential's cell as it was.", "A label such as O1 counts that element's sites, in the structure's order.", "The formation energy is relative to bcc Na, fcc Sr (ferromagnetic in r²SCAN, unlike the real metal; the moments lower that metal by about 8 meV per Sr atom), black P (measured enthalpies usually start from red P or else from white P, which lies higher) and O₂ molecules.", "Our list of phases has no other structure of this formula, so none was compared.", "The gap in r²SCAN is typically 20 to 30% too narrow, by our tests."], "structure": {"origin_choice": 2, "cell": {"a": 9.846, "c": 4.996}, "sites": [["Na", "4e", 0, 0, 0], ["Sr", "2a", 0.25, 0.25, 0], ["P", "8l", 0.5374, 0.25, 0.5], ["O", "8m", 0.1402, 0.8598, 0.3686], ["O", "16n", 0.0368, 0.1879, 0.272]], "relaxed_in": "r²SCAN", "before_relaxation": {"source": "a measured one from the Crystallography Open Database", "space_group": "P4/nbm", "origin_choice": 2, "cell": {"a": 9.838, "c": 5.003}, "sites": [["Na", "4e", 0, 0, 0], ["Sr", "2a", 0.25, 0.25, 0], ["P", "8l", 0.5376, 0.25, 0.5], ["O", "8m", 0.1398, 0.8602, 0.3699], ["O", "16n", 0.0366, 0.1892, 0.2721]]}}, "values": {"formation_energy_eV_per_atom": -2.573, "energy_above_hull_meV_per_atom": 0, "cohesive_energy_eV_per_atom": 5.29, "band_gap_eV": 6.3, "gap_is_direct": true, "least_direct_gap_eV": 6.3, "density_g_per_cm3": 3.08, "volume_Å3_per_atom": 12.74, "magnetic_order": "none", "dimensions_of_bonding": 3, "is_polar": false, "nearest_neighbours_Å": {"P–O": 1.48, "Na–O": 2.32, "Sr–O": 2.57}, "neighbours": {"Na": "6 O (4 at 2.32 and 2 at 2.68 Å) [NaO₆ octahedron, uneven bonds, angles 85 to 95°]", "Sr": "8 O at 2.57 Å", "P": "4 O (2 at 1.48 and 2 at 1.62 Å)", "O1": "2 P at 1.62 Å (132° apart) and 1 Na at 2.68 Å", "O2": "1 P at 1.48 Å, 1 Na at 2.32 Å and 1 Sr at 2.57 Å"}, "shortest_distances_of_other_pairs_Å": {"Na–Sr": 3.48}, "lowest_mixture_of_other_formulas": [{"formula": "NaSrP3O9", "space_group": "P-1", "share_of_atoms": 0.737, "formation_energy_eV_per_atom": -2.627, "structure_is_from": "the Materials Project"}, {"formula": "NaPO3", "space_group": "P-1", "share_of_atoms": 0.263, "formation_energy_eV_per_atom": -2.407, "structure_is_from": "the Materials Project"}], "energy_above_that_mixture_meV_per_atom": -4}, "measured": ["Measured at an unlisted temperature: a = 9.838 Å and c = 5.003 Å (Acta Crystallographica C 39, 811, 1983; COD 1007099). The relaxed volume is the same. In the measured cell, the relaxed fractional coordinates put every atom within 0.02 Å of its measured place.", "Measured: volume 12.74 Å³/atom (diffraction)."], "notes_on_the_results": {"notes": ["Through its 6 O, Na shares edges with 2 Sr, and corners with 8 P. Through its 8 O, Sr shares edges with 4 Na, and corners with 8 P. Through its 4 O, P shares corners with 4 Na, 2 Sr and 2 P (P–O–P 132°).", "The relaxed crystal is itself among the listed phases, one from the Materials Project, and the Materials Project or the COD lists a sample in its space group.", "No moments survive from a start with parallel spins.", "The band gap is direct, at Γ."]}, "run_times": {"relaxation_and_ground_state": ["The learned potential PET-MAD, first guess at the structure, which DFT may not use (38 atoms): 12 s on 4 vCPUs (Intel Xeon).", "r²SCAN single point (38 atoms, 24 k-points, spin-polarised): 27 s on 4 vCPUs (AMD EPYC).", "r²SCAN single point (38 atoms, 80 k-points): 14 s on 16 vCPUs (AMD EPYC).", "r²SCAN relaxation (38 atoms, 24 k-points, 6 steps): 16 s on 16 vCPUs (AMD EPYC).", "r²SCAN single point with band energies (38 atoms, 24 k-points, bands at 39 k-points): 15 s on 16 vCPUs (AMD EPYC).", "r²SCAN single point with band energies (38 atoms, 24 k-points, bands at 3 k-points): 15 s on 4 vCPUs (AMD EPYC).", "Together these used 16 vCPU-minutes."]}}